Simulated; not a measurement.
{"formula": "CdMnH2Cl8", "space_group": "C2/m", "property": "Bader charges", "method": {"name": "r²SCAN+U+rVV10 (U = 1.7 eV on Mn), with Bader's analysis of the density", "program": "our DFT code", "known_error": "In our tests on over 100 crystals, our DFT code's and VASP's mean charges of an element differed by 0.01 e in the median, and by about 0.3 e at most, in perchlorates, where our DFT code's match a calculation with all the electrons."}, "notes": ["Sites are numbered by element in the order of the structure's list, and are given only where an element's atoms differ by 0.05 e or more.", "A Bader charge is not an oxidation state: in a salt it's usually smaller, and in an alloy it also counts how the atoms share the space.", "Our own script averages the atoms' charges, and gives any maximum of the density on a bond between two like atoms of a non-metal or metalloid to those atoms.", "The remaining notes are on the crystal's structure and ground state.", "In our tests on five chlorides and bromides, the gap in r²SCAN with a U was up to 1.5 eV too narrow.", "r²SCAN+U+rVV10 can choose the wrong magnetic order, or give one to a crystal that really has none."], "caution": "The crystal's structure or ground state is in some doubt; see the notes after the results.", "values": {"mean_charges_e": {"Cd": 1.23, "Mn": 1.66, "H": 0.4, "Cl": -0.46}, "charges_of_unlike_sites_e": {"Cl1": -0.47, "Cl2": -0.39, "Cl3": -0.49}, "mean_basin_volumes_Å3": {"Cd": 15.9, "Mn": 8.4, "H": 3.0, "Cl": 28.9}}, "structure": {"cell": {"a": 9.789, "b": 7.458, "c": 7.168, "beta": 91.61}, "sites": [["Cd", "2a", 0, 0, 0], ["Mn", "2c", 0, 0, 0.5], ["H", "4i", 0.2653, 0, 0.7914], ["Cl", "4i", 0.2322, 0, 0.5164], ["Cl", "4i", 0.2768, 0, 0.979], ["Cl", "8j", 0.0038, 0.2225, 0.2769]], "relaxed_in": "r²SCAN+U+rVV10 (U = 1.7 eV on Mn)", "starting_structure": "a calculated one from the Alexandria database"}, "ground_state": {"method": "r²SCAN+U+rVV10", "program": "our DFT code", "energy_above_hull_meV_per_atom": 35, "magnetic_order": "ferromagnetic", "kind_of_order_is_decided_in_this_method": false}, "notes_on_the_results": {"notes": ["The remaining notes are on the crystal's structure and ground state.", "The crystal's relaxation moved far from the starting structure.", "The crystal's relaxation began in space group P-1 with 12 atoms in the primitive cell, and ended within 0.03 Å of the higher symmetry of space group C2/m.", "The magnetic order is undecided, since the lowest states are too close to rank with confidence.", "The gap depends on the order: in r²SCAN+U+rVV10 and on the same k-points, another state, with opposed spins and no net moment, has a gap that is 0.07 eV wider."]}, "run_times": {"this_property": ["Our DFT code, r²SCAN+U+rVV10 single point with Bader charges (12 atoms, 144 k-points, spin-polarised): 46 s on 16 vCPUs (Intel Xeon)."]}}